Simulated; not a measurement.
{"formula": "Mg2ZrAu3", "space_group": "P4/mmm", "property": "orbital make-up of the electronic states", "method": {"name": "r²SCAN, with Löwdin's projections of the states", "program": "our DFT code", "known_error": "In our tests on 61 crystals, our DFT code and VASP agreed within 0.05 eV on a centre and 1 point on a share nine times in ten, but another choice of orbitals often changes a share by 10 to 60% of itself, and typically moves a centre by 0.1 eV, or by 0.3 for an early metal's d and 0.7 for a metal's p."}, "notes": ["Our DFT code projects the states on free atoms' orbitals, made orthogonal by Löwdin's method, and our own script averages over energy, so counts and shares are approximate.", "A shell's centre is the mean energy of the middle 80% of its filled states, over all its element's atoms, and its marks are the means around their 10% and 90% points. Its count includes its share of the bonds, so a formally empty shell has one too.", "Energies are from the Fermi level, and states are counted down to −12 eV, or −17 for Zr 4d. A shell may have gaps between its marks, so its centre is a mean and needn't be a level. Weight in a distant band can pull a mark far out, and the centre too.", "Densities of states are of both spins, and are converged to about 5%, except beside narrow peaks and in dips. Those at the Fermi level are averaged over about 0.1 eV, so beside a steep edge they take in its tail.", "These states are calculated without spin–orbit coupling, which would split Au 5d.", "The remaining notes are on the crystal's structure and ground state.", "r²SCAN can give a metal moments that are too large, or that the real one lacks, and can choose the wrong order."], "caution": "Some of these results are doubtful; see the notes after them.", "structure": {"cell": {"a": 3.233, "c": 10.49}, "sites": [["Mg", "2g", 0, 0, 0.3407], ["Zr", "1a", 0, 0, 0], ["Au", "1d", 0.5, 0.5, 0.5], ["Au", "2h", 0.5, 0.5, 0.1798]], "relaxed_in": "r²SCAN", "starting_structure": "a calculated one from the Alexandria database"}, "values": {"filled_shells": {"Zr 4d": {"electrons_per_atom": 3.2, "centre_eV": -2.32, "lower_mark_eV": -5.9, "upper_mark_eV": -0.3}, "Au 5d": {"electrons_per_atom": 9.7, "centre_eV": -5.08, "lower_mark_eV": -6.1, "upper_mark_eV": -3.9}}, "states_at_the_fermi_level_per_eV_per_atom": 0.42, "mean_states_per_eV_per_atom_in_ranges_from_the_fermi_level": {"−1.5 to 0 eV": 0.45, "−0.3 to 0 eV": 0.47, "0 to 0.3 eV": 0.41, "0 to 1.5 eV": 0.41}, "shares_at_the_fermi_level_percent": {"Zr 4d": 43, "Au 5d": 9, "the rest": 47}, "states_at_the_fermi_level_per_eV_per_atom_of_its_element": {"Zr 4d": 1.09, "Au 5d": 0.078}}, "ground_state": {"method": "r²SCAN", "program": "our DFT code", "energy_above_hull_meV_per_atom": 33, "magnetic_order": "antiferromagnetic", "kind_of_order_is_decided_in_this_method": false}, "notes_on_the_results": {"notes": ["Within 1.5 eV of the Fermi level the density of states, per eV and atom and averaged over about 0.1 eV, is highest (0.50) at −0.70 eV. Within 1.5 eV of the Fermi level it is lowest (0.33) at the lower end of that range.", "The rest of the states lies in shells that aren't named, such as most elements' outer s, or in no orbital, as between the atoms. At the Fermi level it is so large that the named shells are a poor description. Most metals' empty p shells aren't projected on, so their neighbours' counts and shares take in part of that weight.", "The remaining notes are on the crystal's structure and ground state.", "The magnetic order is undecided, since the lowest states are too close to rank with confidence."]}, "run_times": {"this_property": ["Our DFT code, r²SCAN single point with density of states (12 atoms, 363 k-points, 1,600-point k-mesh for the density of states, spin-polarised): 36 s on 16 vCPUs (AMD EPYC)."]}}